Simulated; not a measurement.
{"material": "amorphous Ge₁₃S₆₁Se₂₆", "family": "infrared chalcogenide glasses", "design": {"base": "S", "second": "Ge", "second_percent": 13, "third": "Se", "third_percent": 26, "fourth": null, "fourth_percent": 0}, "nominal_atomic_percent": {"Ge": 13.0, "S": 61.0, "Se": 26.0}, "method": "One cell of this glass, which learned potentials quenched from the melt and DFT then relaxed. One cell's values scatter about the glass's. The melts were cooled under a load, which was chosen to bring six trial glasses near their measured densities. So fast a quench leaves more disorder than a real glass has, and the composition may really crystallise or unmix. VASP then calculated the cells in r²SCAN+rVV10 at one k-point, without spin. A cell counts as relaxed if no force is over 0.15 eV/Å. A learned potential proposes how the ions follow a strain or a field, and directions in which it slides are pinned. That can leave one cell's modulus a fifth too high. The moduli are Voigt's averages, an upper bound. Neighbours are counted within 0.4 Å of the sum of their covalent radii but not across four-membered rings, and their means are over the atoms. The mean bond length averages each kind of bond's median. The formation energy is from the elements' crystals and molecules, whose runs had their own cutoff and k-meshes, with no correction. The electrons' responses are plain r²SCAN's. The spectrum is of independent electrons on a finer mesh, with the empty bands raised by HSE06's shift. Tauc's line is fitted where α is 100,000 to 400,000 per cm. The index is at 1550 nm, from that spectrum alone. The index leaves out the defects' absorption, below the Tauc gap or under 0.25 eV in r²SCAN. A nearly gapless cell's index can be a fifth from the others'.", "check_against_measurements": {"summary": "Against measurements on chalcogenide films and glasses, this method's mean error, and its root-mean-square error in a change, were: density 3% low and 4% (32 cases, and 1 with no value); Young's modulus 14% low and 20% (32 cases); index 7% high and 11% (18 cases); dielectric constant κ 4% high and 24% (8 cases, and 2 with no value); Tauc gap 22% low and 29% (27 cases). Over amorphous materials of all sorts, they were 1% high and 2% for 50 bond lengths, and 1% high and 13% for 53 coordination numbers. Between like materials the Tauc gap did no better than predicting no change. There were too few cases to judge dielectric constant κ. No formation energy or thermal conductivity was compared.", "properties": {"density": {"bar": "met", "least_change_taken_as_resolved": "10%"}, "Young's modulus": {"bar": "missed, with an error in a change of 20%, against a bar of 13% and 44% for predicting no change", "least_change_taken_as_resolved": "22%"}, "refractive index": {"bar": "missed, with an error in a change of 11%, against a bar of 3.5% and 22% for predicting no change", "least_change_taken_as_resolved": "13%"}, "mean bond length": {"bar": "missed, with an error in a change of 2.7% among films, against a bar of 2% and 22% for predicting no change", "least_change_taken_as_resolved": "4%"}, "mean coordination number": {"bar": "missed, with an error in a change of 13% (15% among films), against a bar of 10% and 69% for predicting no change", "least_change_taken_as_resolved": "17%"}}, "failed": {"Tauc gap, between like materials": "an error in a change of 29%, against a bar of 9% and 24% for predicting no change"}}, "atoms_in_the_cell": {"Ge": 13, "S": 61, "Se": 26}, "density_g_per_cm3": 2.886, "youngs_modulus_gpa": 10.145, "mean_coordination": 2.26, "mean_bond_length_angstrom": 2.21, "formation_energy_ev_per_atom": -0.049, "static_dielectric_constant": 5.748, "refractive_index": 2.168, "bulk_modulus_gpa": 9.271, "shear_modulus_gpa": 3.85, "electronic_dielectric_constant": 4.831, "hse06_gap_between_levels_at_gamma_ev": 2.631, "failures": [], "structure_from_the_learned_potential": {"cubic_cell_side_angstrom": 14.084, "positions_angstrom": {"Ge": [[6.42, 12.459, 2.208], [11.755, 11.917, 5.533], [9.073, 11.648, 10.842], [8.625, 11.368, 4.304], [7.816, 7.676, 8.057], [1.799, 9.354, 10.627], [2.868, 11.989, 6.855], [5.028, 9.781, 8.551], [13.68, 13.648, 0.086], [2.208, 7.54, 13.859], [12.802, 7.081, 0.048], [14.026, 10.771, 8.093], [13.846, 1.337, 2.503]], "S": [[12.856, 3.071, 5.233], [10.58, 10.285, 4.509], [1.591, 7.394, 11.726], [4.745, 2.107, 1.986], [5.629, 13.456, 4.047], [9.15, 9.489, 8.006], [0.932, 2.158, 12.667], [13.713, 10.674, 3.043], [4.576, 5.067, 13.597], [2.92, 5.575, 0.587], [13.317, 1.143, 4.727], [10.838, 3.314, 5.238], [10.509, 3.833, 12.271], [10.297, 3.516, 3.238], [8.609, 0.586, 11.203], [2.003, 3.766, 3.551], [13.102, 11.55, 13.754], [12.943, 7.608, 4.621], [12.309, 3.627, 13.365], [2.078, 7.04, 3.97], [5.941, 6.729, 2.765], [1.47, 5.247, 4.825], [5.017, 5.912, 4.445], [3.685, 12.688, 3.923], [6.394, 5.259, 9.803], [8.55, 12.733, 6.061], [4.239, 1.256, 8.705], [7.5, 1.984, 4.025], [0.138, 0.372, 12.13], [7.618, 1.099, 8.045], [4.94, 11.832, 7.637], [9.14, 3.077, 13.518], [13.936, 1.804, 8.568], [8.635, 8.896, 0.562], [11.91, 4.474, 8.428], [12.013, 11.624, 7.745], [9.432, 11.611, 13.062], [7.559, 3.68, 10.315], [13.021, 3.322, 9.642], [2.809, 13.732, 5.436], [8.628, 12.528, 2.38], [3.8, 7.411, 5.04], [2.275, 10.244, 5.573], [3.855, 9.004, 0.093], [7.54, 6.94, 10.166], [6.118, 9.932, 10.492], [1.437, 12.379, 8.494], [7.82, 10.39, 13.534], [12.128, 0.729, 1.21], [5.838, 10.316, 2.347], [6.108, 3.179, 3.066], [5.57, 13.254, 0.312], [9.183, 1.842, 2.839], [5.938, 8.342, 7.097], [10.063, 13.588, 10.238], [13.742, 9.657, 9.993], [11.608, 8.486, 12.829], [0.568, 9.418, 6.423], [12.631, 5.999, 3.442], [13.632, 12.261, 4.332], [0.448, 8.106, 1.022]], "Se": [[13.32, 6.258, 8.029], [9.965, 9.586, 10.05], [8.625, 3.007, 8.482], [9.251, 0.827, 13.317], [7.966, 5.953, 3.057], [3.181, 3.169, 8.729], [13.494, 5.304, 12.644], [9.644, 7.552, 13.19], [3.057, 8.517, 8.8], [3.891, 3.752, 11.937], [11.238, 6.533, 1.772], [9.077, 7.112, 4.758], [2.625, 10.808, 13.884], [3.156, 1.786, 12.956], [6.119, 1.298, 0.413], [12.095, 10.951, 1.548], [2.723, 11.322, 11.603], [8.548, 5.869, 6.697], [1.357, 2.777, 7.296], [1.382, 13.899, 1.641], [11.945, 7.516, 6.653], [10.387, 13.856, 5.521], [6.692, 9.953, 4.353], [5.705, 1.398, 7.029], [0.401, 3.558, 2.005], [6.733, 12.054, 10.565]]}}, "structure_relaxed_by_dft": {"cubic_cell_side_angstrom": 14.178, "positions_angstrom": {"Ge": [[6.543, 12.393, 2.209], [11.943, 12.007, 5.571], [9.066, 11.665, 10.865], [8.825, 11.508, 4.289], [7.866, 7.701, 8.089], [1.828, 9.467, 10.703], [2.92, 12.032, 6.824], [5.039, 9.798, 8.561], [13.666, 13.797, 0.154], [2.18, 7.718, 14.068], [12.846, 7.211, 0.094], [14.157, 10.827, 8.127], [13.975, 1.375, 2.579]], "S": [[13.057, 3.154, 5.222], [10.767, 10.39, 4.53], [1.655, 7.548, 11.904], [4.828, 2.041, 1.874], [5.781, 13.479, 4.004], [9.202, 9.521, 7.984], [0.788, 2.236, 12.859], [13.863, 10.784, 3.058], [4.49, 5.138, 13.672], [2.944, 5.748, 0.67], [13.558, 1.2, 4.817], [11.04, 3.365, 5.326], [10.534, 3.92, 12.501], [10.368, 3.507, 3.36], [8.686, 0.525, 11.292], [2.074, 3.801, 3.674], [13.024, 11.71, 13.895], [13.037, 7.598, 4.564], [12.322, 3.779, 13.631], [2.075, 7.054, 4.042], [6.047, 6.82, 2.812], [1.378, 5.308, 4.866], [5.061, 5.912, 4.419], [3.801, 12.804, 3.843], [6.535, 5.272, 9.899], [8.731, 12.971, 5.967], [4.273, 1.001, 8.679], [7.412, 2.287, 4.083], [14.152, 0.473, 12.287], [7.663, 1.026, 8.119], [5.007, 11.825, 7.593], [9.238, 2.938, 13.668], [13.961, 1.965, 8.659], [8.718, 8.886, 0.469], [11.812, 4.539, 8.515], [12.114, 11.627, 7.786], [9.417, 11.636, 13.105], [7.744, 3.702, 10.356], [13.048, 3.489, 9.714], [2.936, 13.787, 5.396], [8.765, 12.587, 2.321], [3.834, 7.356, 5.083], [2.333, 10.248, 5.601], [3.63, 9.336, 0.389], [7.659, 6.974, 10.214], [6.113, 9.968, 10.517], [1.468, 12.464, 8.445], [7.84, 10.394, 13.586], [12.186, 0.826, 1.336], [6.098, 10.216, 2.464], [6.2, 3.268, 2.709], [5.583, 13.126, 0.32], [9.164, 1.869, 3.112], [5.924, 8.267, 7.172], [10.087, 13.603, 10.278], [13.864, 9.736, 10.054], [11.74, 8.67, 12.949], [0.559, 9.524, 6.396], [12.641, 6.014, 3.379], [13.819, 12.365, 4.353], [0.389, 8.142, 1.169]], "Se": [[13.109, 6.411, 8.094], [9.987, 9.625, 10.048], [8.677, 2.941, 8.481], [9.479, 0.72, 13.375], [8.043, 5.978, 3.104], [3.293, 2.963, 8.883], [13.51, 5.404, 12.809], [9.783, 7.655, 13.149], [3.008, 8.626, 8.825], [3.71, 3.877, 12.008], [11.231, 6.603, 1.746], [9.226, 7.077, 4.8], [2.214, 10.912, 13.918], [3.031, 1.853, 12.948], [6.118, 1.07, 0.296], [12.161, 11.078, 1.671], [2.78, 11.397, 11.71], [8.608, 5.873, 6.748], [1.421, 2.855, 7.485], [1.33, 13.973, 1.649], [11.927, 7.648, 6.545], [10.644, 13.991, 5.466], [6.943, 10.039, 4.497], [5.757, 1.216, 7.049], [0.637, 3.532, 2.004], [6.73, 12.09, 10.583]]}}, "run_times": ["melt and quench on a learned NEP in LAMMPS, and an anneal on PET-MAD-S 1.6, 6 runs (100 atoms): 959 to 1,061 s each on 4 vCPUs (AMD EPYC).", "r²SCAN+rVV10 relaxation in VASP, 6 runs (100 atoms): 614 to 1,530 s each on 16 vCPUs (AMD EPYC, Intel Xeon).", "r²SCAN response to a field in VASP, 4 runs (100 atoms): 1,880 to 3,095 s each on 16 vCPUs (AMD EPYC).", "r²SCAN+rVV10 force constants in VASP, 4 runs (100 atoms): 489 to 1,045 s each on 16 vCPUs (AMD EPYC, Intel Xeon).", "r²SCAN+rVV10 elastic constants in VASP, 6 runs (100 atoms): 709 to 1,262 s each on 16 vCPUs (AMD EPYC, Intel Xeon).", "HSE06 levels in VASP, 4 runs (100 atoms): 151 to 229 s each on 16 vCPUs (AMD EPYC, Intel Xeon).", "r²SCAN optical spectrum in VASP, 4 runs (100 atoms): 396 to 892 s each on 16 vCPUs (AMD EPYC, Intel Xeon)."]}